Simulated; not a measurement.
{"formula": "FrCoAmSe3", "space_group": "Cmcm", "property": "electric field gradients and quadrupole couplings", "method": {"name": "r²SCAN+rVV10", "program": "dft", "known_error": "In our tests on 74 crystals, none a known magnet or with a U, 83 quadrupole couplings lay typically 10% from the measured ones, but small ones can be far off, and in four salts with nearly degenerate d orbitals Fe's Mössbauer splittings were mostly 1.6 to 3 times too large."}, "notes": ["The gradients are for atoms at rest. Vzz is the tensor's principal value of largest size. A coupling is the size of eQVzz/h, for the isotope's tabulated quadrupole moment Q (Stone, IAEA, INDC(NDS)-0833, 2021). A site's number counts its element's sites in the structure's order.", "Spin–orbit coupling is left out, which can move the gradients at and beside Am. In our tests it moved some heavy elements' by next to nothing, and Bi's in Bi₂Se₃ by over half.", "We haven't compared a gradient at Fr with measurement, so the known error doesn't cover it.", "The gradients are those of the magnetic state, whose order, uneven filling of the orbitals or slight distortion can give a site a gradient or an asymmetry that the structure's symmetry forbids. Where it makes a site's atoms differ, the largest is given. An NQR line leaves out the hyperfine field of that order, which would split it.", "The remaining notes are on the crystal's structure and ground state.", "Nearly all the compounds of Am and Fr from which the hull is built are copies of like elements' compounds, so a missing competing phase is likelier than usual.", "A partly filled 5f shell has several states in r²SCAN, and a calculation can end in one that is up to 0.1 eV per atom above the lowest, with another gap and another ranking of the magnetic orders. In our tests, r²SCAN's volumes for metals with moments on americium ran from 4 to 15% too large. In our tests against measurement, r²SCAN bound trivalent americium too weakly, by about 0.8 eV for each Am atom, and tetravalent by 0.4. So it can make americium divalent where it really isn't.", "The ground state's moments on americium are the spins alone, without the orbital moments that spin–orbit coupling brings. In trivalent americium, the usual kind, the orbital moment cancels the spin, so americium may really have no moment.", "DFT can miss strong correlation in the 5f bands of americium, so the real states at the Fermi level may be quite different.", "Without a U, r²SCAN+rVV10 can turn an insulating sulfide or selenide with moments into a metal, as r²SCAN did GaV₄S₈ in our tests, though most such metals had no gap in HSE06 either.", "r²SCAN+rVV10 can give a metal moments that are too large, or that the real one lacks, and can choose the wrong order."], "caution": "Some of these results are doubtful; see the notes after them.", "structure": {"cell": {"a": 4.16, "b": 16.053, "c": 10.995}, "sites": [["Fr", "4c", 0, 0.262, 0.25], ["Co", "4c", 0, 0.5351, 0.25], ["Am", "4a", 0, 0, 0], ["Se", "4c", 0, 0.9479, 0.25], ["Se", "8f", 0, 0.3844, 0.5654]], "relaxed_in": "r²SCAN+rVV10", "starting_structure": "a guess, made by putting other elements into another crystal's structure, with its cell estimated from like compounds, by learned potentials and a fit to DFT's volumes"}, "values": {"sites": {"Fr": {"Vzz_1e21_V_per_m2": 14.4, "asymmetry": 0.9}, "Co": {"Vzz_1e21_V_per_m2": 2.38, "asymmetry": 0.91, "Vzz_axis": "along a", "isotope": "59Co", "quadrupole_coupling_size_MHz": 24.2, "highest_NQR_line_MHz": 4.72}, "Am": {"Vzz_1e21_V_per_m2": null}, "Se1": {"Vzz_1e21_V_per_m2": 9.76, "asymmetry": 0.64}, "Se2": {"Vzz_1e21_V_per_m2": 7.59, "asymmetry": 0.3}}}, "ground_state": {"method": "r²SCAN+rVV10", "program": "dft", "energy_above_hull_meV_per_atom": 0, "magnetic_order": "antiferromagnetic", "kind_of_order_is_decided_in_this_method": false}, "notes_on_the_results": {"notes": ["In 10²¹ V/m², Vzz comes out as +7.47 (asymmetry 0.25) at Am. That isn't given as a value, since the f shell may be partly filled, and this calculation can't be relied on for which of its orbitals are filled.", "By Löwdin's projections, Co's d orbitals hold 7.51 electrons, and dxy + dx²−y² − (dxz + dyz)/2 − dz² is +0.06, with z along the axis of Vzz. These counts move charge from anions to cations, so they compare only between sites with like neighbours, and to about 0.03 electron. A positive imbalance makes Vzz more positive, but uneven p orbitals, which aren't counted, often outweigh it.", "At Fr, Se1 and Se2, a coarser mesh of k-points may change the gradient by up to a quarter, or by 0.04 × 10²¹ V/m² where it is small.", "Where the asymmetry is near 1, Vzz's sign and axis say little.", "The remaining notes are on the crystal's structure and ground state.", "The magnetic order is undecided, since the lowest states are too close to rank with confidence.", "Spin–orbit coupling takes the ground state's density of states at the Fermi level from 0.42 to 0.52 per eV per atom."]}, "run_times": {"this_property": ["r²SCAN+rVV10 single point with electric field gradients, 2 runs (24 atoms, spin-polarised): 60 s (144 k-points) and 6.8 min (264 k-points) on 16 vCPUs.", "r²SCAN+rVV10 single point (24 atoms, 144 k-points, spin-polarised): 92 s on 16 vCPUs (AMD EPYC).", "Together these used 2.5 vCPU-hours."]}}